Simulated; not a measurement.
{"formula": "Ag5Te2Se2", "space_group": "C2/m", "property": "electric field gradients and quadrupole couplings", "method": {"name": "r²SCAN+rVV10", "program": "dft", "known_error": "In our tests on 74 crystals, 83 quadrupole couplings of various elements lay typically 10% from the measured ones, and within 25% four times in five, though small ones can be far off."}, "notes": ["The gradients are for atoms at rest. Vzz is the tensor's principal value of largest size. A site's number counts its element's sites in the structure's order.", "Spin–orbit coupling is left out, which can move the gradients at and beside Te. In our tests it moved some heavy elements' by next to nothing, and Bi's in Bi₂Se₃ by over half."], "caution": "Some of these results are doubtful; see the notes after them.", "structure": {"cell": {"a": 17.057, "b": 4.545, "c": 5.579, "beta": 94.9}, "sites": [["Ag", "2a", 0, 0, 0], ["Ag", "4i", 0.1526, 0, 0.6819], ["Ag", "4i", 0.2995, 0, 0.9774], ["Te", "4i", 0.4535, 0, 0.286], ["Se", "4i", 0.1589, 0, 0.2159]], "relaxed_in": "r²SCAN+rVV10", "starting_structure": "a calculated one from the Alexandria database"}, "values": {"sites": {"Ag1": {"Vzz_1e21_V_per_m2": 3.38, "asymmetry": 0.98}, "Ag2": {"Vzz_1e21_V_per_m2": -4.61, "asymmetry": 0.51, "Vzz_axis": "towards a neighbouring Se"}, "Ag3": {"Vzz_1e21_V_per_m2": 10.8, "asymmetry": 0.54, "Vzz_axis": "at 83° to its shortest bond (to Se)"}, "Te": {"Vzz_1e21_V_per_m2": 48.0, "asymmetry": 0.08}, "Se": {"Vzz_1e21_V_per_m2": 14.1, "asymmetry": 0.06}}}, "ground_state": {"method": "r²SCAN+rVV10", "program": "dft", "energy_above_hull_meV_per_atom": 93, "magnetic_order": "none"}, "notes_on_the_results": {"notes": ["By Löwdin's projections, Ag1's d orbitals hold 9.85 electrons, and dxy + dx²−y² − (dxz + dyz)/2 − dz² is +0.01, with z along the axis of Vzz; Ag2's d orbitals hold 9.88 electrons, and dxy + dx²−y² − (dxz + dyz)/2 − dz² is +0.03, with z along the axis of Vzz; Ag3's d orbitals hold 9.85 electrons, and dxy + dx²−y² − (dxz + dyz)/2 − dz² is +0.01, with z along the axis of Vzz. These counts move charge from anions to cations, so they compare only between sites with like neighbours, and to about 0.03 electron. A positive imbalance makes Vzz more positive, but uneven p orbitals, which aren't counted, often outweigh it.", "At Te and Se, a coarser mesh of k-points may change the gradient by up to a quarter, or by 0.04 × 10²¹ V/m² where it is small.", "Where the asymmetry is near 1, Vzz's sign and axis say little."]}, "run_times": {"this_property": ["r²SCAN+rVV10 single point with electric field gradients, 2 runs (9 atoms): 19 s (900 k-points) and 56 s (1,920 k-points) on 16 vCPUs.", "r²SCAN+rVV10 single point (9 atoms, 392 k-points): 29 s on 16 vCPUs (Intel Xeon).", "Together these used 28 vCPU-minutes."]}}